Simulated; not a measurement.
{"fragment": "Ta(CH3)Cl2", "formula": "TaCH3Cl2", "face": "TaSi₂(10-12)", "about": "Part of a network of reactions for the thermal atomic layer deposition of TaSi2 on itself. The slab was cut from the crystal at rev-vdW-DF2's lattice (a = 4.800, c = 6.586 Å), and is 7.6 Å thick, with its lowest 52% of atoms held and Si outermost. In rev-vdW-DF2 it had the lowest surface energy of 24 endings of 6 low-index faces that aren't polar, each in its smallest cell, at chemical potentials midway between those of the film's equilibria with its two neighbouring solids. In rev-vdW-DF2's tests of this slab with Cl, CO and an adatom, a finer k-mesh than the energies' moved an energy of adsorption by up to 0.009 eV (0.6%), a wider cell (where the site was the same) by 0.01 eV (0.7%), and more held layers by 0.06 eV (3.8%), where the percentages are of those energies' mean size.", "method": "Plane-wave PAW DFT. rev-vdW-DF2 made the structures and vibrations, from starts that learned potentials proposed, and r²SCAN+rVV10, optB88-vdW and RPBE are single points on those structures. optB88-vdW is close kin to rev-vdW-DF2, so their agreement shows little, and RPBE has no dispersion, so it binds large fragments too weakly. A star marks what is adsorbed. Each fragment is alone in its cell on a clean face, where a film that grows is crowded and rough. Energies are electronic, with no zero-point energy unless they say so. The slab is Ta27Si60, with its lowest 45 atoms held, in a cell of 1.53 nm² by 25 Å, with a dipole correction. Its k-mesh is 2×2 shifted for structures and 3×3 shifted for energies, which are extrapolated from a Gaussian smearing of 0.2 eV. Each energy had a search for lower electronic states. rev-vdW-DF2's also tested for a magnet, and the other methods have spin only where it found one. Free molecules and solids were relaxed in rev-vdW-DF2 too, in cells and meshes of their own, and each method has one cutoff for them and the slab. Atoms count as bonded within 1.22 times the sum of their covalent radii plus 0.1 Å, and hollows of different stacking aren't told apart. Wavenumbers are with the slab held still, so by the reduced mass the stretch of a bond to one of its atoms is too low, by up to about half where that atom is much the lighter.", "search": "The learned potential PET-MAD relaxed 112 starts, which were made by docking it at random sites. It then tried 64 changes to the lowest. Another learned potential relaxed 144 more starts. DFT relaxed 5 of the proposed structures.", "known_errors": ["Against 9 binding energies of H, O and small molecules on Ru, Rh and Ir, derived from measurements, the mean absolute error was 0.33 eV (29% of the mean size) in rev-vdW-DF2, 0.49 (43%) in r²SCAN+rVV10, 0.33 (29%) in optB88-vdW and 0.29 (25%) in RPBE. In rev-vdW-DF2, all of them were too strong. RPBE's error is mostly that of NH₃ and two alkanes, which it binds too weakly or not at all. In rev-vdW-DF2, 7 differences between them of over 0.2 eV (0.61 on average) were 25% off, and 100% had the right sign. So rev-vdW-DF2 missed our pass mark (0.2 eV and 25%, with differences under 50% off and 85% right in sign). Trends between faces are barely tested. No measured case had a halogen, a precursor or a large ligand, or was on Mo or a compound.", "In all 26 whole reactions that were checked against tabulated enthalpies (of metal halides, carbonyls and RuO₄), all four methods put the way from the gaseous precursor to the film too far uphill, by a mean 1.6 to 1.9 eV a molecule (47% to 57% of the mean size). Their spread doesn't show this error, and how it's shared among the steps is unknown.", "A random 75 early fragments were searched again, about three times as hard and from another seed. In rev-vdW-DF2 that found a state over 0.1 eV lower (3% of a mean formation energy) in 6 of them, by at most 0.8 eV. The larger ones among them had had about 50 to 65 starts on PET-MAD, where later ones have 112."], "first_starts_that_became_something_else_on_PET-MAD": {"TaCl2* + CH3*": 4, "Ta(CH3)Cl* + Cl*": 1}, "formation_energy_eV": {"reaction": "Ta(solid) + CH4(g) + 2 HCl(g) → Ta(CH3)Cl2* + 1.5 H2(g)", "rev-vdW-DF2": -2.54, "r²SCAN+rVV10": -2.9, "optB88-vdW": -2.64, "RPBE": -1.49, "range": "1.41 eV, 59% of their mean size (0.36 eV without RPBE)", "signs": "agree"}, "in_rev-vdW-DF2": {"bonded": "Ta to 4 Si and 2 Ta; C to 1 Ta; H to 1 Ta; Cl to 1 Ta", "bonds_to_the_slab_Å": {"Ta1–Si(s)": [2.59, 2.6, 2.66, 2.88], "Ta1–Ta(s)": [2.94, 3.42], "C2–Ta(s)": [2.56], "H4–Ta(s)": [2.23], "Cl7–Ta(s)": [2.57]}, "own_bonds_Å": {"Ta1–C2": 2.24, "C2–H3": 1.1, "C2–H4": 1.12, "C2–H5": 1.11, "Ta1–Cl6": 2.36, "Ta1–Cl7": 2.5}, "bader_charge_e": -0.17, "bader_charges_e": {"Ta1": 1.48, "C2": -0.5, "H3": 0.04, "H4": -0.03, "H5": 0.03, "Cl6": -0.58, "Cl7": -0.61}, "work_function_eV": {"clean": 4.94, "with_it": 5.01}, "d_band_centre_of_the_bonded_atoms_when_clean_eV": 0.62, "largest_move_of_a_slab_atom_Å": 0.91, "wavenumbers_cm-1": "54 67 89 111 124 142 184 212 256 280 295 326 449 596 711 1237 1312 1385 2688 2901 3016", "poses_and_their_eV_above_it_on_the_structures_mesh": [["Ta to 4 Si and 2 Ta; C to 1 Ta; H to 1 Ta; Cl to 1 Ta", 0.0], ["Ta to 4 Si and 2 Ta; Cl to 1 Ta (×2)", 0.25], ["Ta to 3 Si and 3 Ta; Cl to 1 Ta (×2)", 0.45], ["Ta to 3 Si and 3 Ta; C to 1 Ta; H to 1 Ta; Cl to 1 Ta", 0.5]], "structure_Å": "Ta1 0.00 0.00 1.03; C2 0.35 2.05 1.86; H3 1.26 2.06 2.46; H4 0.27 3.08 1.41; H5 -0.54 2.04 2.52; Cl6 1.09 -0.82 2.96; Cl7 -1.91 -1.44 1.75; Si(s) -0.28 -0.22 -1.55; Ta(s) 0.50 2.34 -0.68; Ta(s) -2.70 -1.20 -0.68; Si(s) 1.55 -1.81 -0.59; Si(s) 2.34 0.56 -0.09; Si(s) -1.99 1.29 -0.02"}, "doubts": ["Some of these results are doubtful; see the notes after them."], "notes_on_the_results": {"doubts": ["It moves distant atoms of the slab by up to 0.91 Å, so its energy may include a change of the face itself."]}, "run_times": ["a search for a fragment's poses with the learned potential PET-MAD (94 atoms): 650 s on 16 vCPUs (Intel Xeon).", "relaxations with a learned potential, and not DFT (94 atoms): 26 s on one shared H100.", "rev-vdW-DF2 relaxation of a slab, 6 runs (87 to 94 atoms): 36 to 600 s each on 16 vCPUs (AMD EPYC, Intel Xeon).", "rev-vdW-DF2 single point on a slab, with a search for lower electronic states, 3 runs (87 to 94 atoms): 24 to 328 s each on 16 vCPUs (AMD EPYC).", "r²SCAN+rVV10 single point on a slab, with a search for lower electronic states, 2 runs (87 to 94 atoms): 135 to 374 s each on 16 vCPUs (AMD EPYC, Intel Xeon).", "optB88-vdW single point on a slab, with a search for lower electronic states, 2 runs (87 to 94 atoms): 43 to 187 s each on 16 vCPUs (AMD EPYC, Intel Xeon).", "RPBE single point on a slab, with a search for lower electronic states, 2 runs (87 to 94 atoms): 48 to 182 s each on 16 vCPUs (AMD EPYC, Intel Xeon).", "rev-vdW-DF2 force constants of an adsorbate by finite differences in the DFT code, 2 runs (94 atoms): 363 to 555 s each on 16 vCPUs (AMD EPYC)."]}